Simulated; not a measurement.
{"formula": "RbCuHg2I6", "space_group": "P1", "property": "orbital make-up of the electronic states", "method": {"name": "r²SCAN+rVV10, with Löwdin's projections of the states", "program": "our DFT code", "known_error": "In our tests on 61 crystals, our DFT code and VASP agreed within 0.05 eV on a centre and 1 point on a share nine times in ten, but another choice of orbitals often changes a share by 10 to 60% of itself, and typically moves a centre by 0.1 eV, or by 0.3 for an early metal's d and 0.7 for a metal's p."}, "notes": ["Our DFT code projects the states on free atoms' orbitals, made orthogonal by Löwdin's method, and our own script averages over energy, so counts and shares are approximate.", "A shell's centre is the mean energy of the middle 80% of its filled states, over all its element's atoms, and its marks are the means around their 10% and 90% points. Its count includes its share of the bonds, so a formally empty shell has one too.", "Energies are from the valence-band top, and states are counted down to −12 eV, or −17 for Rb 4p, Hg 5d and I 5p. A shell may have gaps between its marks, so its centre is a mean and needn't be a level. Weight in a distant band can pull a mark far out, and the centre too.", "The shares of the highest filled and the lowest empty state are means over any states that are degenerate with them. Those within 0.3 eV can differ, since a flatter band nearby can outweigh that state.", "These states are calculated without spin–orbit coupling, which would split Hg 5d, I 5p and Rb 4p.", "The remaining notes are on the crystal's structure and ground state.", "r²SCAN binds monovalent Cu in halides too weakly against divalent Cu and the metal, by 0.3 to 0.5 eV for each Cu atom in our tests against measurement. So it makes the real CuCl, CuBr and CuI unstable, and halides with less Cu too stable.", "r²SCAN+rVV10 puts Cu's and Ag's filled d levels too high, so such a compound's gap is typically 1 to 2 eV too narrow, and can close."], "caution": "Some of these results are doubtful; see the notes after them.", "values": {"filled_shells": {"Rb 4p": {"electrons_per_atom": 6.0, "centre_eV": -10.85, "lower_mark_eV": -10.9, "upper_mark_eV": -10.8}, "Cu 3d": {"electrons_per_atom": 9.8, "centre_eV": -0.97, "lower_mark_eV": -2.6, "upper_mark_eV": -0.2}, "Hg 5d": {"electrons_per_atom": 10.0, "centre_eV": -6.93, "lower_mark_eV": -7.2, "upper_mark_eV": -6.2}, "I 5p": {"electrons_per_atom": 5.5, "centre_eV": -2.33, "lower_mark_eV": -4.4, "upper_mark_eV": -0.9}}, "shares_within_0.3_eV_of_the_valence_band_top_percent": {"Cu 3d": 57, "I 5p": 40, "Hg 5d": 1, "the rest": 3}, "shares_within_0.3_eV_of_the_conduction_band_bottom_percent": {"I 5p": 45, "Cu 3d": 1, "Hg 5d": 1, "the rest": 53}, "shares_of_the_highest_filled_state_percent": {"Cu 3d": 52, "I 5p": 45, "Hg 5d": 1, "the rest": 2}, "shares_of_the_lowest_empty_state_percent": {"I 5p": 39, "Cu 3d": 1, "Hg 5d": 1, "the rest": 58}}, "structure": {"cell": {"a": 8.169, "b": 8.135, "c": 7.574, "alpha": 80.35, "beta": 70.88, "gamma": 59.63}, "sites": [["Rb", "1a", 0, 0, 0], ["Cu", "1a", 0.4423, 0.3259, 0.7268], ["Hg", "1a", 0.2328, 0.2474, 0.4082], ["Hg", "1a", 0.7289, 0.7062, 0.6832], ["I", "1a", 0.0644, 0.4083, 0.8245], ["I", "1a", 0.1308, 0.974, 0.45], ["I", "1a", 0.459, 0.569, 0.8793], ["I", "1a", 0.5428, 0.3069, 0.3687], ["I", "1a", 0.5811, 0.0124, 0.9123], ["I", "1a", 0.899, 0.6186, 0.3097]], "relaxed_in": "r²SCAN+rVV10", "starting_structure": "a calculated one from the Alexandria database"}, "ground_state": {"method": "r²SCAN+rVV10", "program": "our DFT code", "energy_above_hull_meV_per_atom": 43, "magnetic_order": "none"}, "notes_on_the_results": {"notes": ["The highest energy at which Rb 4p holds most of the states is −10.77 eV, and the next band begins 3.45 eV above that.", "The rest of the states lies in shells that aren't named, such as most elements' outer s, or in no orbital, as between the atoms. At the conduction-band bottom it is so large that the named shells are a poor description. Most metals' empty p shells aren't projected on, so their neighbours' counts and shares take in part of that weight.", "The remaining notes are on the crystal's structure and ground state.", "The crystal's relaxation moved far from the starting structure."]}, "run_times": {"this_property": ["Our DFT code, r²SCAN+rVV10 single point with density of states (10 atoms, 4×4×4 k-mesh, 8×8×8 k-mesh for the density of states): 87 s on 16 vCPUs (AMD EPYC)."]}}